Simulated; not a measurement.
{"formula": "FePS3", "space_group": "C2/m", "property": "a calculation that gave no result", "of": "a U for most anions' p and metals' d shells, and the gap", "method": {"name": "ACBN0, starting from the crystal as relaxed in r²SCAN+rVV10", "program": "Octopus 16.4", "in_general": "ACBN0 gives most anions' p shells and most metals' filled or filling d shells a U, from their Hartree–Fock energy, self-consistently in PBEsol without spin–orbit coupling. Its orbitals aren't orthogonalised, which can change gaps by 1 eV. A magnet starts from its ground state's order, and its orbitals' states aren't searched. On 67 crystals, four magnetic, our tests missed measured gaps by 0.5 eV on average, and by up to 2.4. Our own scripts read the gaps from them."}, "notes": ["Its times may leave out other runs that it had begun."], "structure": {"cell": {"a": 5.864, "b": 10.304, "c": 6.692, "beta": 107.13}, "sites": [["Fe", "4g", 0, 0.1762, 0], ["P", "4i", 0.4473, 0, 0.8291], ["S", "4i", 0.2381, 0, 0.2394], ["S", "8j", 0.2467, 0.3336, 0.2481]], "relaxed_in": "r²SCAN+rVV10", "starting_structure": "a measured one from the Crystallography Open Database"}, "notes_on_the_results": {"notes": ["The calculation was stopped at our limit on time or memory, which doesn't show that ACBN0 fails here."]}, "run_times": {"this_calculation": ["Octopus, PBEsol ACBN0 self-consistent DFT+U ground state, unfinished (20 atoms, 16 k-points, 36×40×62 real-space grid, spin-polarised): 5.8 h on 32 vCPUs (Intel Xeon)."]}}